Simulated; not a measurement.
{"material": "amorphous Ta₇₄Hf₂₆ oxide", "family": "optical oxide films and glasses", "design": {"base": "Ta", "second": "Hf", "second_percent": 26, "third": null, "third_percent": 0, "fourth": null, "fourth_percent": 0}, "nominal_atomic_percent": {"Hf": 7.72, "O": 70.33, "Ta": 21.96}, "method": "The learned potential PET-MAD-S 1.6 cooled 6 melts of about 100 atoms (starting temperature 4300 to 4400 K) at 94 to 97 K/ps, with its pressure corrected to DFT's, to 45% of their starting temperature, and then to 300 K in a few ps. r²SCAN+rVV10 then relaxed each glass's atoms and volume at 0 K. Springs kept the hot anions from pairing. So fast a quench leaves more disorder than a real glass has, and the composition may really crystallise or unmix. VASP then calculated the cells in r²SCAN+rVV10 at one k-point, without spin. A cell counts as relaxed if no force is over 0.15 eV/Å. A learned potential proposes how the ions follow a strain or a field, and directions in which it slides are pinned. That can leave one cell's modulus a fifth too high. The moduli are Voigt's averages, an upper bound. Neighbours are counted within 1.32 times the cation's usual distance to its three nearest anions, and their means are over the cations. The mean bond length averages each kind of bond's median. The formation energy is from the elements' crystals and molecules, whose runs had their own cutoff and k-meshes, with no correction. The electrons' responses are plain r²SCAN's. The spectrum is of independent electrons on a finer mesh, with the empty bands raised by HSE06's shift. Tauc's line is fitted where α is 30,000 to 200,000 per cm, and no gap is given where it ends well below the cells' lowest transitions. The index is at 633 nm, from ε∞ in a finite field, with that spectrum's dispersion.", "check_against_measurements": {"summary": "Against measurements on dense films and bulk glasses of oxides and oxynitrides, this method's mean error, and its root-mean-square error in a change, were: density 1% low and 5% (45 cases); Young's modulus 18% low and 21% (29 cases); index 1% high and 3% (34 cases); dielectric constant κ 3% low and 37% (76 cases); Tauc gap 13% low and 23% (31 cases, and 1 with no value). Over amorphous materials of all sorts, they were 1% high and 2% for 50 bond lengths, and 1% high and 13% for 53 coordination numbers. No formation energy or thermal conductivity was compared.", "properties": {"density": {"bar": "met", "least_change_taken_as_resolved": "12%"}, "Young's modulus": {"bar": "missed, with an error in a change of 21% (23% among films), against a bar of 11% and 64% for predicting no change", "least_change_taken_as_resolved": "26%"}, "refractive index": {"bar": "missed, with an error in a change of 4.1% among films, against a bar of 3.5% and 19% for predicting no change", "least_change_taken_as_resolved": "7%"}, "dielectric constant κ": {"bar": "missed, with an error in a change of 37% (45% among films), against a bar of 15% and 90% for predicting no change", "least_change_taken_as_resolved": "57%"}, "Tauc gap": {"bar": "missed, with an error in a change of 23%, against a bar of 9% and 39% for predicting no change", "least_change_taken_as_resolved": "26%"}, "mean bond length": {"bar": "missed, with an error in a change of 2.7% among films, against a bar of 2% and 22% for predicting no change", "least_change_taken_as_resolved": "4%"}, "mean coordination number": {"bar": "missed, with an error in a change of 13% (15% among films), against a bar of 10% and 69% for predicting no change", "least_change_taken_as_resolved": "17%"}}}, "density_g_per_cm3": {"mean": 8.025, "standard_error": 0.058, "cells": 6}, "youngs_modulus_gpa": {"mean": 106.188, "standard_error": 5.218, "cells": 6}, "refractive_index": {"mean": 2.113, "standard_error": 0.011, "cells": 4}, "static_dielectric_constant": {"mean": 20.215, "standard_error": 2.468, "cells": 4}, "tauc_gap_ev": {"mean": 4.649, "standard_error": 0.042, "cells": 4}, "mean_coordination": {"mean": 5.866, "standard_error": 0.073, "cells": 6}, "mean_bond_length_angstrom": {"mean": 2.003, "standard_error": 0.006, "cells": 6}, "formation_energy_ev_per_atom": {"mean": -3.188, "standard_error": 0.002, "cells": 6}, "reuss_lower_bound_on_youngs_modulus_gpa": 91.544, "neighbours": {"Hf": {"O": {"number": 6.298, "median_distance_angstrom": 2.1}}, "O": {"Hf": {"number": 0.698, "median_distance_angstrom": 2.1}, "Ta": {"number": 1.778, "median_distance_angstrom": 1.966}}, "Ta": {"O": {"number": 5.712, "median_distance_angstrom": 1.966}}}, "spectrum": {"note": "Near and below the gap it includes the defect states that so fast a quench leaves.", "photon_energy_ev": [3.6, 4.1, 4.6, 5.1, 5.6, 6.1, 6.6, 7.1, 7.6], "epsilon_2": [0.0, 0.0, 0.024, 0.448, 1.79, 3.726, 5.024, 5.554, 5.278]}, "notes_on_the_results": {"remarks": ["HSE06's highest filled and lowest empty levels at Γ, which may be a defect's, lie 4.52, 4.56, 4.65, 4.64 eV apart in the cells. It puts the six levels on each side of the gap 1.06 eV further apart, on average, than r²SCAN does.", "Tauc's line is fitted to the cells' mean r²SCAN spectrum of independent electrons, raised by that much, where α is 30,000 to 200,000 cm⁻¹. α first reaches 10,000 cm⁻¹ at 4.85 eV and 100,000 cm⁻¹ at 5.35 eV.", "The cells' own indices are 2.106, 2.111, 2.091, 2.144, and those cells' mean density is 8.055 g/cm³."]}, "run_times": ["melt and quench on the learned potential PET-MAD-S 1.6 (with VASP's single points, to correct its pressure), 6 runs (98 to 101 atoms): 5,950 to 6,920 s each on 4 vCPUs (AMD EPYC).", "r²SCAN+rVV10 relaxation in VASP, 6 runs (98 to 101 atoms): 544 to 2,208 s each on 16 vCPUs (AMD EPYC, Intel Xeon).", "r²SCAN response to a field in VASP, 4 runs (98 to 101 atoms): 1,351 to 2,554 s each on 16 vCPUs (AMD EPYC, Intel Xeon).", "r²SCAN+rVV10 force constants in VASP, 4 runs (98 to 101 atoms): 688 to 863 s each on 16 vCPUs (AMD EPYC).", "r²SCAN+rVV10 elastic constants in VASP, 6 runs (98 to 101 atoms): 892 to 2,229 s each on 16 vCPUs (AMD EPYC, Intel Xeon).", "HSE06 levels in VASP, 4 runs (98 to 101 atoms): 220 to 364 s each on 16 vCPUs (AMD EPYC, Intel Xeon).", "r²SCAN optical spectrum in VASP, 4 runs (98 to 101 atoms): 590 to 895 s each on 16 vCPUs (AMD EPYC)."]}